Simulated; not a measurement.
{"material": "monolayer MoSSe (S side down) on Ta(110)", "family": "contacts to monolayer semiconductors", "design": {"channel": "S-down-MoSSe", "contact": "Ta", "face": null}, "system": "monolayer MoSSe (S side down) on Ta(110)", "channel": "MoSSe (S side down)", "contact": "Ta", "contact_structure": "bcc", "contact_face": "(110)", "method": "One unstrained sheet on a slab of the contact, relaxed in r²SCAN+rVV10 by our DFT code, with 0.1 eV of Gaussian smearing, from a structure that the learned potential PET-MAD had chosen and relaxed. The free sheet's HSE06 band edges, with spin–orbit shifts from r²SCAN in VASP, are placed by the electrostatic potential at the sheet's innermost atoms. The values are the cells' weighted mean.", "check_against_measurements": {"summary": "Against published spectra of 18 monolayers on clean conductors (such as those of Bruix et al.), hole barriers were 0.20 eV off (root mean square, and 0.64 at worst), and the change from one channel to another 0.13 eV off, while three monolayer transistors' electron barriers (Xing et al. and Liu et al.) were 0.16 to 0.63 eV under the calculated ones. The change from one contact to another is much less sure: in those spectra it was 0.23 eV off, no better than predicting no change (0.20), and in devices, mostly of thicker flakes that were calculated as one sheet, it was 0.34 eV off against 0.42, a gain that rests on one laboratory's series, with only 5 of 14 large calculated changes measured at half their size or more. One more measured contact gave no result, as its relaxation didn't settle. A later comparison, with one spectrum each of MoSSe, WSSe, PtTe₂, phosphorene, arsenene and PbI₂ (such as that of Sakano et al.), was worse: their hole barriers were 0.38 eV off (0.73 for phosphorene), and a change of channel 0.41 eV, against 0.73 for predicting none. Beyond those, only the dichalcogenides of Mo and W, PtSe₂, InSe and GaSe were compared. The other properties, the metallic compounds and most of the other contacts weren't.", "properties": {"electron barrier": {"bar": "missed, with an error of 0.23 eV in a change of contact in spectra, against 0.20 for predicting no change, though it met the bar in devices and, over all the spectra, for a change of channel", "least_change_taken_as_resolved": "0.45 eV"}, "hole barrier": {"bar": "missed, with an error of 0.23 eV in a change of contact in spectra, against 0.20 for predicting no change, though it met the bar in devices and, over all the spectra, for a change of channel", "least_change_taken_as_resolved": "0.45 eV"}}, "failed": {"a barrier's change between two contacts, against spectra": "an error in a change of 0.23 eV, against a bar of 0.40 and 0.20 for predicting no change, though it beat that against devices"}}, "limits": "This is an ideal, clean and static contact to an undoped sheet, unlike a metal that is evaporated straight onto one. The free sheet's edges are moved rigidly, which leaves out the contact's screening of the gap and the mixing of their states. Barriers read from transistors can be far lower. Only pure Fe, Co and Ni have spin, and no charge density wave is looked for, though a contact's free top layer can relax into one. The sheet can shift one thin slab's work function by up to about 0.3 eV.", "notes": ["its edges are moved with the potential at its middle, so once carriers enter a band that lies on one side, the barriers can be off by about 0.3 eV"], "caution": "Some of these results are doubtful; see the notes after them.", "definitions": "The electron barrier is the sheet's conduction edge less the Fermi level, and the hole barrier the Fermi level less its valence edge. The spacing is between the two facing planes of atoms. The work of separation parts the two without letting either relax.", "free_sheet": {"structure": "Janus 2H", "lattice_A": [3.237, 3.237], "ionisation_energy_eV": 6.376, "electron_affinity_eV": 4.429}, "values": {"electron_barrier_eV": 0.73, "hole_barrier_eV": 1.217, "work_function_of_slab_underside_eV": 4.984, "vacuum_level_change_on_adding_sheet_eV": -0.677, "rigid_work_of_separation_J_per_m2": 2.274, "spacing_between_outer_planes_A": 2.178}, "cells": [{"contact_thickness": "4 planes", "contact_strains": [0.0023, -0.018], "area_A2": 45.36, "weight": 0.5, "values": {"electron_barrier_eV": 0.735, "hole_barrier_eV": 1.213, "work_function_of_slab_underside_eV": 4.98, "vacuum_level_change_on_adding_sheet_eV": -0.67, "rigid_work_of_separation_J_per_m2": 2.274, "spacing_between_outer_planes_A": 2.178}, "largest_force_eV_per_A": 0.035, "structure_from_learned_potential": {"cell_A": [[0.0, 5.606, 0.0], [-8.092, -2.803, 0.0], [0.0, 0.0, 26.481]], "symbols": ["Mo", "S", "Se", "Mo", "S", "Se", "Mo", "S", "Se", "Mo", "S", "Se", "Mo", "S", "Se", "Ta", "Ta", "Ta", "Ta", "Ta", "Ta", "Ta", "Ta", "Ta", "Ta", "Ta", "Ta", "Ta", "Ta", "Ta", "Ta", "Ta", "Ta", "Ta", "Ta", "Ta", "Ta", "Ta", "Ta"], "positions_A": [[-7.931, 3.11, 17.722], [-7.935, 4.988, 16.184], [-7.843, 4.948, 19.44], [-4.667, 3.171, 17.706], [-4.593, 5.019, 15.97], [-4.681, 4.958, 19.435], [-6.258, 5.858, 17.709], [-6.262, 7.804, 15.972], [-6.274, 7.767, 19.327], [-1.379, 3.125, 17.822], [-1.451, 4.888, 16.165], [-1.396, 4.998, 19.481], [-3.041, 5.833, 17.779], [-2.987, 7.755, 16.301], [-3.08, 7.766, 19.411], [-5.382, 0.891, 13.995], [-2.727, 1.904, 13.886], [0.008, 2.791, 13.843], [-5.373, -1.911, 13.933], [-2.688, -0.907, 13.986], [0.006, 0.015, 14.154], [-6.743, 1.869, 11.642], [-4.046, 2.803, 11.642], [-1.349, 3.737, 11.642], [-6.743, -0.934, 11.642], [-4.046, 0.0, 11.642], [-1.349, 0.934, 11.642], [0.0, 0.0, 9.239], [-5.394, -1.869, 9.239], [-2.697, -0.934, 9.239], [0.0, 2.803, 9.239], [-5.394, 0.934, 9.239], [-2.697, 1.869, 9.239], [-1.349, 0.934, 7.0], [-6.743, -0.934, 7.0], [-4.046, 0.0, 7.0], [-1.349, 3.737, 7.0], [-6.743, 1.869, 7.0], [-4.046, 2.803, 7.0]]}, "structure_after_dft": {"cell_A": [[0.0, 5.606, 0.0], [-8.092, -2.803, 0.0], [0.0, 0.0, 26.481]], "symbols": ["Mo", "S", "Se", "Mo", "S", "Se", "Mo", "S", "Se", "Mo", "S", "Se", "Mo", "S", "Se", "Ta", "Ta", "Ta", "Ta", "Ta", "Ta", "Ta", "Ta", "Ta", "Ta", "Ta", "Ta", "Ta", "Ta", "Ta", "Ta", "Ta", "Ta", "Ta", "Ta", "Ta", "Ta", "Ta", "Ta"], "positions_A": [[-7.96, 3.145, 17.722], [-8.0, 5.043, 16.225], [-7.915, 4.994, 19.441], [-4.709, 3.159, 17.739], [-4.657, 5.017, 15.998], [-4.74, 4.996, 19.439], [-6.32, 5.926, 17.733], [-6.296, 7.83, 15.946], [-6.336, 7.809, 19.379], [-1.47, 3.157, 17.832], [-1.51, 4.959, 16.179], [-1.462, 5.045, 19.471], [-3.114, 5.916, 17.784], [-3.057, 7.799, 16.282], [-3.131, 7.803, 19.467], [-5.378, 0.911, 13.977], [-2.714, 1.918, 13.863], [0.021, 2.777, 13.837], [-5.366, -1.89, 13.927], [-2.694, -0.891, 13.967], [0.004, 0.018, 14.114], [-6.743, 1.869, 11.602], [-4.046, 2.803, 11.602], [-1.349, 3.737, 11.602], [-6.743, -0.934, 11.602], [-4.046, 0.0, 11.602], [-1.349, 0.934, 11.602], [0.0, 0.0, 9.283], [-5.394, -1.869, 9.283], [-2.697, -0.934, 9.283], [0.0, 2.803, 9.283], [-5.394, 0.934, 9.283], [-2.697, 1.869, 9.283], [-1.349, 0.934, 7.025], [-6.743, -0.934, 7.025], [-4.046, 0.0, 7.025], [-1.349, 3.737, 7.025], [-6.743, 1.869, 7.025], [-4.046, 2.803, 7.025]]}}, {"contact_thickness": "5 planes", "contact_strains": [0.0023, -0.018], "area_A2": 45.36, "weight": 0.5, "values": {"electron_barrier_eV": 0.725, "hole_barrier_eV": 1.222, "work_function_of_slab_underside_eV": 4.989, "vacuum_level_change_on_adding_sheet_eV": -0.683, "rigid_work_of_separation_J_per_m2": 2.273, "spacing_between_outer_planes_A": 2.178}, "largest_force_eV_per_A": 0.018, "structure_from_learned_potential": {"cell_A": [[0.0, 5.606, 0.0], [-8.092, -2.803, 0.0], [0.0, 0.0, 28.84]], "symbols": ["Mo", "S", "Se", "Mo", "S", "Se", "Mo", "S", "Se", "Mo", "S", "Se", "Mo", "S", "Se", "Ta", "Ta", "Ta", "Ta", "Ta", "Ta", "Ta", "Ta", "Ta", "Ta", "Ta", "Ta", "Ta", "Ta", "Ta", "Ta", "Ta", "Ta", "Ta", "Ta", "Ta", "Ta", "Ta", "Ta", "Ta", "Ta", "Ta", "Ta", "Ta", "Ta"], "positions_A": [[-8.959, 2.118, 20.07], [-8.96, 4.067, 18.334], [-8.971, 4.029, 21.688], [-5.739, 2.1, 20.14], [-5.684, 4.02, 18.661], [-5.776, 4.03, 21.773], [-7.364, 5.039, 20.068], [-7.29, 6.887, 18.333], [-7.377, 6.828, 21.796], [-2.534, 2.18, 20.085], [-2.541, 4.054, 18.543], [-2.449, 4.014, 21.805], [-4.074, 4.992, 20.183], [-4.148, 6.758, 18.529], [-4.093, 6.867, 21.84], [-5.384, 0.962, 16.348], [-2.691, 1.884, 16.516], [0.022, 2.76, 16.292], [-5.425, -1.834, 16.246], [-2.687, -0.945, 16.202], [0.014, -0.043, 16.357], [-6.743, 1.869, 14.008], [-4.046, 2.803, 14.008], [-1.349, 3.737, 14.008], [-6.743, -0.934, 14.008], [-4.046, 0.0, 14.008], [-1.349, 0.934, 14.008], [0.0, 0.0, 11.635], [-5.394, -1.869, 11.635], [-2.697, -0.934, 11.635], [0.0, 2.803, 11.635], [-5.394, 0.934, 11.635], [-2.697, 1.869, 11.635], [-1.349, 0.934, 9.232], [-6.743, -0.934, 9.232], [-4.046, 0.0, 9.232], [-1.349, 3.737, 9.232], [-6.743, 1.869, 9.232], [-4.046, 2.803, 9.232], [-2.697, 1.869, 7.0], [0.0, 2.803, 7.0], [-5.394, 0.934, 7.0], [-2.697, -0.934, 7.0], [0.0, 0.0, 7.0], [-5.394, -1.869, 7.0]]}, "structure_after_dft": {"cell_A": [[0.0, 5.606, 0.0], [-8.092, -2.803, 0.0], [0.0, 0.0, 28.84]], "symbols": ["Mo", "S", "Se", "Mo", "S", "Se", "Mo", "S", "Se", "Mo", "S", "Se", "Mo", "S", "Se", "Ta", "Ta", "Ta", "Ta", "Ta", "Ta", "Ta", "Ta", "Ta", "Ta", "Ta", "Ta", "Ta", "Ta", "Ta", "Ta", "Ta", "Ta", "Ta", "Ta", "Ta", "Ta", "Ta", "Ta", "Ta", "Ta", "Ta", "Ta", "Ta", "Ta"], "positions_A": [[-9.011, 2.197, 20.085], [-8.984, 4.11, 18.308], [-9.028, 4.08, 21.731], [-5.804, 2.186, 20.144], [-5.752, 4.067, 18.639], [-5.821, 4.072, 21.83], [-7.394, 5.035, 20.098], [-7.349, 6.892, 18.356], [-7.431, 6.875, 21.796], [-2.563, 2.214, 20.068], [-2.6, 4.117, 18.582], [-2.512, 4.063, 21.793], [-4.164, 5.028, 20.187], [-4.209, 6.828, 18.529], [-4.151, 6.917, 21.825], [-5.387, 0.976, 16.317], [-2.692, 1.886, 16.472], [0.028, 2.777, 16.285], [-5.423, -1.818, 16.222], [-2.68, -0.963, 16.192], [0.006, -0.028, 16.339], [-6.743, 1.869, 13.965], [-4.046, 2.803, 13.965], [-1.349, 3.737, 13.965], [-6.743, -0.934, 13.965], [-4.046, 0.0, 13.965], [-1.349, 0.934, 13.965], [0.0, 0.0, 11.631], [-5.394, -1.869, 11.631], [-2.697, -0.934, 11.631], [0.0, 2.803, 11.631], [-5.394, 0.934, 11.631], [-2.697, 1.869, 11.631], [-1.349, 0.934, 9.293], [-6.743, -0.934, 9.293], [-4.046, 0.0, 9.293], [-1.349, 3.737, 9.293], [-6.743, 1.869, 9.293], [-4.046, 2.803, 9.293], [-2.697, 1.869, 7.037], [0.0, 2.803, 7.037], [-5.394, 0.934, 7.037], [-2.697, -0.934, 7.037], [0.0, 0.0, 7.037], [-5.394, -1.869, 7.037]]}}], "notes_on_the_results": {"notes": ["the sheet is polar, so its ionisation energy and affinity are those of the side that faces the contact; on the free sheet's far side the vacuum level differs from that side's by −0.74 eV, in r²SCAN", "the sheet is bound by over 2 J/m², so mixed states probably fill its gap, and the barriers only say where the free sheet's edges would lie"]}, "run_times": ["starting structure from the learned potential PET-MAD, 2 runs (39 to 45 atoms): 35 to 39 s each on 16 vCPUs (AMD EPYC).", "r²SCAN+rVV10 relaxation in our DFT code, 2 runs (39 to 45 atoms): 158 to 273 s each on 16 vCPUs (AMD EPYC).", "r²SCAN+rVV10 single point in our DFT code, 2 runs (39 to 45 atoms): 88 to 161 s each on 16 vCPUs (AMD EPYC).", "r²SCAN+rVV10 single points on the whole and its two parts in our DFT code, 2 runs (39 to 45 atoms): 100 to 147 s each on 16 vCPUs (Intel Xeon)."]}